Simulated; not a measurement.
{"formula": "NaLuSiO4", "space_group": "Pnma", "property": "spin–orbit splittings at the band edges", "method": {"name": "r²SCAN with spin–orbit coupling", "program": "dft", "known_error": "In our tests on 11 semiconductors with no atom heavier than tellurium, r²SCAN's split-off energies were typically 5% under the measured ones (in Carrier and Wei, arXiv:cond-mat/0403409), while its gaps are usually too narrow, and its spin splittings have had only one test against measurement (Sakano et al., arXiv:1205.3005)."}, "notes": ["The bands, and so the gap, were made self-consistent with spin–orbit coupling, with no atom moved.", "The crystal has an inversion, which with time reversal keeps every level twofold, so no band's spins are split.", "r²SCAN puts lutetium's filled 4f level too high, so it may form the valence top here or mix into it, where a real crystal's doesn't.", "The remaining notes are on the crystal's structure and ground state.", "The gap in r²SCAN is typically 20 to 30% too narrow, by our tests."], "caution": "The crystal's structure or ground state is in some doubt; see the notes after the results.", "values": {"r²SCAN_gap_without_the_coupling_eV": 4.96, "r²SCAN_gap_with_the_coupling_eV": 4.86, "valence_top_at": "Γ", "conduction_bottom_at": "Γ", "valence_spin_splitting_meV": 0, "valence_spin_splitting_coefficient_α_eV_Å": 0, "conduction_spin_splitting_meV": 0, "conduction_spin_splitting_coefficient_α_eV_Å": 0}, "structure": {"cell": {"a": 11, "b": 6.308, "c": 5.095}, "sites": [["Na", "4a", 0, 0, 0], ["Lu", "4c", 0.2206, 0.25, 0.4977], ["Si", "4c", 0.3996, 0.25, 0.0593], ["O", "4c", 0.0388, 0.25, 0.3355], ["O", "4c", 0.3862, 0.25, 0.7449], ["O", "8d", 0.1729, 0.5496, 0.7016]], "relaxed_in": "r²SCAN", "starting_structure": "a calculated one from the Alexandria database"}, "ground_state": {"method": "r²SCAN", "program": "dft", "energy_above_hull_meV_per_atom": 0, "magnetic_order": "none"}, "notes_on_the_results": {"notes": ["Without the coupling, neither edge is a threefold level that lies clear of the other bands, so no split-off energy is given.", "The remaining notes are on the crystal's structure and ground state.", "Learned potentials relaxed some other structures of this formula and put them higher, and DFT didn't calculate them, so one may still be lower."]}, "run_times": {"this_property": ["r²SCAN+SOC single point with band energies (28 atoms, 36 k-points, with a search for the band edges over many further k-points): 37 s on 16 vCPUs (Intel Xeon)."]}}